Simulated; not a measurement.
{"formula": "CaRhAs", "space_group": "P-62m", "property": "Bader charges", "method": {"name": "r²SCAN, with Bader's analysis of the density", "program": "our DFT code", "known_error": "In our tests on over 100 crystals, our DFT code's and VASP's mean charges of an element differed by 0.01 e in the median, and by about 0.3 e at most, in perchlorates, where our DFT code's match a calculation with all the electrons."}, "notes": ["Sites are numbered by element in the order of the structure's list, and are given only where an element's atoms differ by 0.05 e or more.", "A Bader charge is not an oxidation state: in a salt it's usually smaller, and in an alloy it also counts how the atoms share the space.", "Our own script averages the atoms' charges, and gives any maximum of the density on a bond between two like atoms of a non-metal or metalloid to those atoms.", "Electrons between the atoms, as in an electride, count as an atom's unless the density has a maximum there."], "values": {"mean_charges_e": {"Ca": 1.36, "Rh": -0.43, "As": -0.93}, "charges_of_unlike_sites_e": {"As1": -0.36, "As2": -1.21}, "mean_basin_volumes_Å3": {"Ca": 12.4, "Rh": 20.1, "As": 22.8}}, "structure": {"cell": {"a": 6.864, "c": 4.067}, "sites": [["Ca", "3f", 0.4209, 0, 0], ["Rh", "3g", 0.7699, 0, 0.5], ["As", "1a", 0, 0, 0], ["As", "2d", "1/3", "2/3", 0.5]], "relaxed_in": "r²SCAN", "starting_structure": "a calculated one from the Alexandria database"}, "ground_state": {"method": "r²SCAN", "program": "our DFT code", "energy_above_hull_meV_per_atom": 13, "magnetic_order": "none"}, "run_times": {"this_property": ["Our DFT code, r²SCAN single point with Bader charges (9 atoms, 588 k-points): 26 s on 4 vCPUs (AMD EPYC)."]}}